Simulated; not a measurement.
{"formula": "AuInS2", "space_group": "P6_3/mmc", "property": "lattice thermal conductivity", "of": {"temperature_K": 300}, "method": {"name": "the phonons' Boltzmann equation with three-phonon, four-phonon and isotope scattering, and wave-like tunnelling between branches, on forces from r²SCAN", "program": "The DFT code, phono3py 4.13 and FourPhonon 1.3, with our own scripts for the force constants", "known_error": "In our test of r²SCAN near 300 K on 44 crystals that are bonded in three dimensions, it lay typically 13% above single crystals' measured values and 50% above polycrystals', and one in ten was off by a factor of 2."}, "notes": ["The crystal is taken as perfectly ordered, and any mixing of its elements on one kind of site, as in a solid solution, would usually lower the conductivity, and greatly if their masses differ widely.", "The conductivity is a mean over directions, for the perfect lattice as it is at 0 K, whether or not that survives to this temperature.", "The force constants were fitted to the forces in 78 randomly displaced supercells, with Born charges found by perturbation theory with r²SCAN.", "The strongest bonds set the cubic forces' share, which says little of a loosely held atom.", "The carriers' medians are weighted by the heat that each mode carries, and that of the free path needn't be the product of the other two. These medians follow whichever modes still carry the heat, so more scattering can raise them.", "The carriers' speed along a direction is only its part that way, and the figures that name no direction are of the mean.", "Branches are counted from the lowest at each wavevector.", "The phonons' mesh has 1,445 wavevectors, and a listed mode's share of the heat is that of all its equivalent wavevectors together. The modes nearest Γ also stand for the longer waves that the mesh misses, so their shares, and those of the lowest frequencies, depend on the mesh.", "Tunnelling between branches is in the conductivity, and is left out of the shares of the heat and of the medians.", "The grains' walls are taken to scatter every phonon. The values by axis within one grain include tunnelling.", "Wavevectors q are in the reciprocal axes of the conventional cell.", "The values leave out spin–orbit coupling.", "The remaining notes are on the crystal's structure and ground state.", "The gap in r²SCAN is typically 20 to 30% too narrow, by our tests."], "caution": "Some of these results are doubtful; see the notes after them.", "values": {"conductivity_W_per_m_K": 8.2, "conductivity_by_axis_W_per_m_K": {"a": 5.7, "b": 5.7, "c": 13}, "isotopically_pure_conductivity_W_per_m_K": 8.2, "conductivity_in_100_nm_grains_W_per_m_K": 4.6, "conductivity_by_axis_within_one_100_nm_grain_W_per_m_K": {"a": 3.2, "b": 3.2, "c": 7.6}, "frequency_below_which_heat_is_carried_in_100_nm_grains_cm-1": {"50%": 56, "90%": 141}, "percent_of_heat_by_the_lowest_three_branches_in_100_nm_grains": 26, "lattice_thermal_diffusivity_mm2_per_s": 5.1, "isochoric_heat_capacity_MJ_per_m3_K": 1.59, "heat_carriers": {"median_free_path_nm": 67, "median_speed_km_per_s": 2.1, "median_lifetime_ps": 33, "percent_of_heat_capacity_that_carries_half_the_heat": 1.7}, "heat_carriers_along_the_best_direction": {"median_speed_km_per_s": 2.2, "median_lifetime_ps": 31, "percent_of_heat_capacity_that_carries_half_the_heat": 1.1}, "heat_carriers_along_the_worst_direction": {"median_speed_km_per_s": 1.4, "median_lifetime_ps": 41, "percent_of_heat_capacity_that_carries_half_the_heat": 0.76}, "frequency_below_which_heat_is_carried_cm-1": {"50%": 40, "90%": 104}, "percent_of_heat_by_frequency_cm-1": {"0 to 20": 18, "20 to 40": 32, "40 to 60": 22, "60 to 80": 10, "80 to 100": 6, "100 to 120": 5, "120 to 140": 1, "140 to 160": 1, "over 160": 5}, "percent_of_heat_by_branch": {"1": 15, "2": 15, "3": 9, "4": 11, "5": 14, "6": 8, "7 to 24": 28}, "modes_that_carry_the_most_heat": [{"branch": 2, "at": "q = (1/17, 0, 1/5)", "equivalent_wavevectors": 12, "frequency_cm-1": 17, "speed_km_per_s": 2.2, "lifetime_ps": 190, "percent_of_heat": 3.2}, {"branch": 3, "at": "q = (1/17, 0, 0)", "equivalent_wavevectors": 6, "frequency_cm-1": 19, "speed_km_per_s": 2.9, "lifetime_ps": 160, "percent_of_heat": 3.0}, {"branch": 5, "at": "q = (0, 0, 1/5)", "equivalent_wavevectors": 2, "frequency_cm-1": 28, "speed_km_per_s": 6.1, "lifetime_ps": 110, "percent_of_heat": 2.3}, {"branch": 1, "at": "q = (1/17, 0, 1/5)", "equivalent_wavevectors": 12, "frequency_cm-1": 11, "speed_km_per_s": 1.6, "lifetime_ps": 240, "percent_of_heat": 2.3}, {"branch": 2, "at": "q = (2/17, 0, 1/5)", "equivalent_wavevectors": 12, "frequency_cm-1": 24, "speed_km_per_s": 2.7, "lifetime_ps": 99, "percent_of_heat": 2.0}, {"branch": 6, "at": "q = (1/17, 0, 2/5)", "equivalent_wavevectors": 12, "frequency_cm-1": 55, "speed_km_per_s": 4.8, "lifetime_ps": 31, "percent_of_heat": 1.9}, {"branch": 5, "at": "q = (1/17, 0, 1/5)", "equivalent_wavevectors": 12, "frequency_cm-1": 31, "speed_km_per_s": 3.0, "lifetime_ps": 57, "percent_of_heat": 1.8}, {"branch": 2, "at": "q = (1/17, 1/17, 1/5)", "equivalent_wavevectors": 12, "frequency_cm-1": 22, "speed_km_per_s": 2.5, "lifetime_ps": 94, "percent_of_heat": 1.8}], "heat_capacity_weighted_anharmonic_linewidth_percent_of_frequency": 1.7, "cubic_forces_at_classical_thermal_displacements_percent_of_harmonic": 20, "four_phonon_percent_of_heat_carrying_phonons_scattering": 11, "tunnelling_percent_of_conductivity": 1}, "structure": {"cell": {"a": 3.882, "c": 14.609}, "sites": [["Au", "2c", "1/3", "2/3", 0.25], ["In", "2a", 0, 0, 0], ["S", "4f", "1/3", "2/3", 0.0937]], "relaxed_in": "r²SCAN", "starting_structure": "a calculated one, made by putting other elements into a structure from the Materials Project or the Crystallography Open Database and relaxing it with the learned potential PET-OMat"}, "ground_state": {"method": "r²SCAN", "program": "dft", "energy_above_hull_meV_per_atom": 0, "magnetic_order": "none"}, "notes_on_the_results": {"notes": ["The conductivity would be 13% higher without four-phonon scattering, and unchanged in the relaxation-time approximation.", "Our own correction for the longest sound waves, which phono3py's mesh samples poorly, gives 8% of the conductivity.", "By the fitted force constants, the lowest optical mode at Γ is 19 cm⁻¹, moving the atoms mostly perpendicular to c, with 68% of its kinetic energy on In and 32% on S; and the lowest mode of the waves that double the cell, at A, is 12 cm⁻¹, moving the atoms mostly perpendicular to c, with 41% of its kinetic energy on In, 37% on Au and 21% on S. Under 40 cm⁻¹ the fit can be off by tens of cm⁻¹, and can hide a weak instability. A mode can be low because its atoms are heavy, so these shares needn't show which atom is held most loosely.", "In its harmonic spectrum, by frozen waves, a mode at Γ or on the zone's boundary is too soft, beside the calculation's noise, to be sure of its frequency or that it's real."]}, "run_times": {"this_property": ["Drawing of randomly displaced supercells: 1 s on 4 vCPUs (AMD EPYC).", "r²SCAN single point, 58 runs: from 10 s (24 atoms, 32 k-points) to 35 s (40 atoms, 24 k-points) on 16 vCPUs, summing to 18 min.", "r²SCAN single point, 24 runs: from 14 s (24 atoms, 18 k-points) to 43 s (24 atoms, 20 k-points) on 4 vCPUs (Intel Xeon), summing to 11 min.", "r²SCAN DFPT permittivity and Born charges with their ground state (8 atoms, 192 k-points, further k-points of its own for the field's response): 18 s on 16 vCPUs (Intel Xeon).", "phono3py and FourPhonon, phonon Boltzmann transport with three-phonon scattering and randomly sampled four-phonon processes, after a fit of force constants to given forces (8 atoms, 1,445 three-phonon q-points): 3.7 min on 16 vCPUs (Intel Xeon).", "Together these used 6.5 vCPU-hours."]}}